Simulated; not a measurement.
{"formula": "K3Cr(CO3)(PO4)", "space_group": "P2_1/m", "property": "relaxed structure and formation energy", "method": {"name": "r²SCAN+U (U = 1 eV on Cr)", "program": "dft", "known_error": "On oxides and halides with a U in our tests, it missed measured formation enthalpies by 0.03 eV per atom and volumes by 1% on average. Its competing phases and elements may have used any of our builds. Put on one zero, their energies agreed within 0.13 meV per atom in nine of ten, but about one magnetic run in fifty ended in another state."}, "notes": ["A learned potential took the relaxation's first steps, and DFT finished it. No distortion of lower symmetry was looked for, except any that an order of spins or orbitals brings, so the crystal may be unstable against one.", "The hull is built from a list of measured and predicted phases of these elements, in the same method. Most of those were relaxed by a learned potential and then loosely by DFT, which in a few left the potential's cell as it was.", "The energies of the metals with a U, and of O₂, F₂ and Cl₂, each have a shift that is fitted to measured formation enthalpies.", "A label such as K1 counts that element's sites, in the structure's order.", "The formation energy is relative to bcc K, Cr's fitted energy, graphite, black P (measured enthalpies usually start from red P or else from white P, which lies higher) and O₂'s fitted energy.", "Our list of phases has no other structure of this formula, so none was compared.", "The relaxed crystal is itself among the listed phases, one from the Materials Project.", "In our tests on oxides, the gap in r²SCAN with a U missed measured ones by 0.5 eV on average, and was about as often too wide as too narrow.", "r²SCAN+U can choose the wrong magnetic order, or give one to a crystal that really has none."], "caution": "Some of these results are doubtful; see the notes after them.", "structure": {"cell": {"a": 5.647, "b": 6.63, "c": 9.85, "beta": 91.88}, "sites": [["K", "2e", 0.2412, 0.25, 0.0772], ["K", "4f", 0.2419, 0.5106, 0.7257], ["Cr", "2e", 0.7506, 0.25, 0.6457], ["C", "2e", 0.7283, 0.25, 0.9225], ["P", "2e", 0.2952, 0.25, 0.4213], ["O", "2e", 0.1292, 0.25, 0.5399], ["O", "2e", 0.5194, 0.25, 0.8676], ["O", "2e", 0.5601, 0.25, 0.4689], ["O", "2e", 0.7617, 0.25, 0.0518], ["O", "2e", 0.9098, 0.25, 0.8433], ["O", "4f", 0.2534, 0.0625, 0.3285]], "relaxed_in": "r²SCAN+U (U = 1 eV on Cr)", "before_relaxation": {"source": "a calculated one from the Materials Project", "space_group": "P2_1/m", "cell": {"a": 5.733, "b": 6.807, "c": 9.943, "beta": 91.37}, "sites": [["K", "2e", 0.2407, 0.25, 0.0783], ["K", "4f", 0.2461, 0.5102, 0.7283], ["Cr", "2e", 0.7567, 0.25, 0.6416], ["C", "2e", 0.7304, 0.25, 0.9201], ["P", "2e", 0.2956, 0.25, 0.4232], ["O", "2e", 0.1394, 0.25, 0.547], ["O", "2e", 0.5234, 0.25, 0.8648], ["O", "2e", 0.5614, 0.25, 0.4647], ["O", "2e", 0.7614, 0.25, 0.0495], ["O", "2e", 0.9125, 0.25, 0.8412], ["O", "4f", 0.2481, 0.0649, 0.3322]]}}, "values": {"formation_energy_eV_per_atom": -2.211, "energy_above_hull_meV_per_atom": 66, "band_gap_eV": 2.14, "gap_is_direct": false, "least_direct_gap_eV": 2.22, "density_g_per_cm3": 2.92, "volume_Å3_per_atom": 14.18, "magnetic_order": "ferromagnetic", "kind_of_order_is_decided_in_this_method": false, "net_moment_μB_per_formula_unit": 4.0, "dimensions_of_bonding": 3, "is_polar": false, "nearest_neighbours_Å": {"C–O": 1.28, "P–O": 1.52, "Cr–O": 2.02, "K–O": 2.58}, "neighbours": {"K1": "6 O at 2.63 to 2.96 Å and 4 C (1 at 3.19, 1 at 3.23 and 2 at 3.32 Å) [6 more O at 3.52 to 3.61 Å]", "K2": "7 O at 2.58 to 2.94 Å", "Cr": "6 O (4 at 2.02 to 2.12 and 2 at 2.41 to 2.58 Å)", "C": "3 O (2 at 1.28 and 1 at 1.31 Å) and 4 K (1 at 3.19, 1 at 3.23 and 2 at 3.32 Å)", "P": "4 O (1 at 1.52, 1 at 1.55 and 2 at 1.56 Å)", "O1": "1 P at 1.52 Å, 1 Cr at 2.41 Å and 2 K at 2.58 Å", "O2": "1 C at 1.28 Å, 1 Cr at 2.58 Å and 3 K (1 at 2.63 and 2 at 2.69 Å)", "O3": "1 P at 1.55 Å, 1 Cr at 2.02 Å (P–O–Cr 138°) and 2 K at 2.75 Å", "O4": "1 C at 1.28 Å and 4 K (3 at 2.71 and 1 at 2.96 Å)", "O5": "1 C at 1.31 Å, 1 Cr at 2.12 Å (C–O–Cr 103°) and 3 K (2 at 2.83 and 1 at 2.92 Å)", "O6": "1 P at 1.56 Å, 1 Cr at 2.09 Å (P–O–Cr 136°) and 3 K (1 at 2.77, 1 at 2.85 and 1 at 2.94 Å)"}, "shortest_distances_of_other_pairs_Å": {"Cr–C": 2.73, "K–K": 3.17, "K–Cr": 3.34, "K–P": 3.39}, "lowest_mixture_of_other_formulas": [{"formula": "K3Cr(PO4)2", "space_group": "P2_1/m", "share_of_atoms": 0.538, "formation_energy_eV_per_atom": -2.527, "structure_is_by_analogy": true}, {"formula": "K2CO3", "space_group": "P2_1/c", "share_of_atoms": 0.346, "formation_energy_eV_per_atom": -1.988, "structure_is_from": "the Materials Project"}, {"formula": "Cr2O3", "space_group": "R-3c", "share_of_atoms": 0.096, "formation_energy_eV_per_atom": -2.375, "structure_is_from": "the Materials Project"}, {"formula": "C", "share_of_atoms": 0.019}], "energy_above_that_mixture_meV_per_atom": 66}, "notes_on_the_results": {"notes": ["Another state ties with parallel spins, which are shown by convention.", "The lowest orders that were compared lie within 1 meV per magnetic atom of each other, so in this method the crystal would order only below about 10 K, if at all, unless other pairs of spins couple more strongly.", "Through its 6 O, Cr shares an edge with 1 C, and corners with 4 P. Through its 3 O, C shares an edge with 1 Cr. Through its 4 O, P shares corners with 4 Cr. That count leaves out K.", "The magnetic order is undecided, since the lowest states are too close to rank with confidence.", "The gap depends on the order: in r²SCAN+U and on the same k-points, another state, with opposed spins and no net moment, has a gap that is 0.34 eV wider.", "Occupations of the d shells' natural orbitals, out of 1 for each spin, with U = 1 eV on Cr: Cr, majority 0.99 × 2, 0.98, 0.95, 0.21 and minority 0.15, 0.07, 0.05, 0.04, 0.03.", "The electrons with a U may settle in several states, and this is the lowest that a search found in this cell.", "The band gap is indirect, from a point near k = (0.5, 0.43, 0) to Γ. Both edges of the gap belong to the majority spin. The least direct gap within one spin lies at the zone-boundary point k = (0.5, 0, −0.5). Here k is in the reciprocal axes of the conventional cell."]}, "run_times": {"relaxation_and_ground_state": ["The learned potential PET-OMat, first guess at the structure, which DFT may not use (26 atoms): 7 s on 4 vCPUs (AMD EPYC).", "r²SCAN+U single point, 7 runs (26 atoms, spin-polarised): from 17 s (18 k-points, light settings) to 41 s (24 k-points) on 4 vCPUs (Intel Xeon), summing to 3.3 min.", "r²SCAN+U single point, 11 runs (spin-polarised): from 13 s (52 atoms, 9 k-points, light settings) to 67 s (52 atoms, 60 k-points) on 16 vCPUs (Intel Xeon), summing to 4.4 min.", "r²SCAN+U search for the lowest filling of the orbitals, 2 runs (26 atoms, 8 k-points, spin-polarised, light settings): 16 to 22 s each on 4 vCPUs (Intel Xeon).", "r²SCAN+U relaxation (26 atoms, 24 k-points, spin-polarised, 7 steps): 34 s on 16 vCPUs (Intel Xeon).", "r²SCAN+U single point with band energies, 3 runs (26 atoms, 120 k-points, spin-polarised): from 29 s (bands at 37 k-points) to 66 s (bands at 9 k-points) on 16 vCPUs (Intel Xeon), summing to 2.6 min.", "Together these used 2.3 vCPU-hours."]}}